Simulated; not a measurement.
{"material": "amorphous SiO₂/largely crystalline HfO₂ with an oxide layer of C, at 10.9×10¹⁴ cations/cm²", "family": "thinner and thicker dipole layers between amorphous silica and largely crystalline hafnia", "design": {"dopant": "C", "codopant": null, "share": 50, "cations": 12}, "added_cations_1e14_per_cm2": {"C": 10.88}, "method": "Learned potentials made this structure. NEP89 quenched the two films, and PET-MAD relaxed them, and then, with every mass set to 25 u, melted the middle of the stack at 5000 K, held it at 3200 K for 4.5 ps, cooled it to 1400 K in 9 ps and then to 100 K, and relaxed it. r²SCAN at 500 eV (PAW, Γ point, dipole correction) then relaxed it for up to 12 steps, towards 0.12 eV/Å. Atoms tagged 0 stayed where the potentials put them, and those tagged 2 moved as one body. The undoped stacks' and crystalline oxides' values were calculated beforehand in the DFT code, with the same PAW files. A threshold shift is the vacuum step of a blank, which is the same stack with a layer of HfO₂, less this stack's. In trials with C alone, at eight cations a cell, no chain of bonds joined the silica to the hafnia in 12 of 16 cells. The shift of such a cell is that of two separate faces with the oxide between them, and not of a bonded gate stack. About half of the carbon was free CO₂. The blank's layer has as many cations as this one. What HSE06 adds to the blank is taken from a blank with eight. No cell was tested for whether bonds still join the silica to the hafnia.", "check_against_measurements": "At this dose the method failed its check. With La, Al and Y, mean shifts from the blank were 0.37 V off, where predicting no shift gives 0.29, though the three came out in the measured order. From the stack with no layer, which wasn't the check's zero, they were 0.20 V off. The measured values were interpolated or scaled from other doses, and the other elements and quantities are unchecked at this one. No measured shift was compared for C.", "limits": "There is no silicon channel, gate metal or fixed charge, and the layer was put at the interface by hand. The potentials have no explicit long-range electrostatics. PET-MAD's energies favour large dipoles more than r²SCAN's do, so it probably exaggerates differences between layers. The slab's free faces can set its gap. The melt's height is fixed by an assumed volume for each oxide, which the added thickness mostly repeats.", "note": "This is one small glass. Its step scatters from glass to glass by 0.6 to 1.2 V, depending on the layer, so only the mean of many is a prediction. A state's shares are as the DFT code divides it among the atoms, and another division would give other shares.", "zero_of_the_shifts": "The blank only adds HfO₂ to HfO₂, which should shift nothing, yet its vacuum step lies 0.41 ± 0.05 V from that of the stack with no layer, for an unknown cause. So the zero of these shifts is unsure by about that much, and those from the blank were mostly more negative than the measured ones.", "r2SCAN": {"vacuum_step_hafnia_less_silica_eV": 0.685, "slab_gap_eV": 3.201, "highest_filled_state_shares": {"O": 0.95, "Si": 0.0, "Hf": 0.05, "C": 0.0}, "lowest_empty_state_shares": {"O": 0.65, "Si": 0.32, "Hf": 0.0, "C": 0.03}, "threshold_shift_V": -3.232, "largest_force_left_eV_per_angstrom": 1.007, "dopants": {"C": {"effective_coordination_number": 2.0, "oxygen_bond_angstrom": 1.161, "share_of_its_oxygens_on_Si": 0.0, "share_of_its_oxygens_on_Hf": 0.12}}, "Si_O_Si_bridges": 48, "oxygens_on_one_Si": 0, "O_O_bonds": 0}, "structure_from_the_learned_potentials": {"cell_angstrom": [10.5, 10.5, 32.0], "elements": "O O Si O O O O Si Si O O Si O O O Si O O Si Si Si O O Si O O O Si O O Si Si O O O O O Si Si O O O Si Si O O Si O O Si O O O O O O O O O Si O Si Si O O O O Si Si O O Si Hf O O O Hf Hf O O O Hf O Hf O Hf Hf O O Hf Hf O O O O Hf O O O O Hf Hf O Hf Hf O O O O O O O O O Hf Hf Hf Hf O O O O O Hf O O Hf O O O O Hf O O O Hf Hf O O O Hf O O O O O O O O C C O O C C O O O O O C C C O C O C C O O O O C C O O O O O O", "tags": "100010111010110001101101111100110011101101010001000101011110010100001000112212121111212222222122211212122112112211121222122111111112122211221221111111111111111111111111111111111111", "positions_angstrom": [[9.927, 2.304, 10.77], [0.514, 7.755, 7.917], [7.578, 5.099, 5.956], [5.448, 2.96, 7.31], [10.475, 10.04, 10.604], [6.96, 9.418, 5.739], [9.812, 7.62, 11.879], [8.73, 3.207, 11.381], [2.602, 0.568, 9.313], [1.35, 4.02, 5.372], [1.286, 9.344, 12.697], [0.034, 3.964, 6.356], [1.271, 1.459, 9.315], [4.056, 9.182, 12.539], [3.249, 5.728, 5.602], [6.077, 6.374, 8.21], [7.47, 6.648, 5.382], [9.94, 6.146, 9.737], [10.323, 1.005, 9.886], [3.808, 7.034, 6.366], [5.993, 3.395, 10.507], [7.607, 3.497, 10.233], [5.039, 7.69, 5.537], [7.9, 0.451, 12.19], [1.214, 5.842, 11.705], [7.864, 0.29, 10.55], [5.788, 1.756, 10.43], [5.458, 6.089, 11.241], [6.71, 7.757, 7.643], [0.316, 5.029, 7.547], [6.44, 0.404, 9.727], [2.637, 9.337, 11.755], [4.504, 6.445, 7.74], [2.979, 3.756, 7.443], [8.044, 2.092, 12.464], [2.856, 0.16, 10.858], [9.299, 4.706, 11.865], [4.164, 3.02, 8.267], [10.122, 6.064, 11.353], [9.159, 10.091, 12.785], [4.05, 3.232, 5.119], [2.026, 6.031, 9.238], [5.555, 2.891, 5.704], [10.287, 9.203, 12.001], [9.461, 0.794, 8.55], [3.743, 1.508, 8.675], [9.966, 0.881, 7.02], [5.591, 9.614, 10.324], [0.534, 10.145, 6.708], [2.902, 4.169, 5.852], [2.411, 9.718, 8.447], [6.158, 6.279, 9.793], [6.595, 4.036, 5.192], [5.873, 4.559, 11.71], [0.008, 2.388, 6.744], [6.564, 10.117, 12.704], [5.928, 7.471, 12.011], [3.847, 6.021, 11.24], [2.377, 8.077, 10.779], [0.559, 6.25, 8.558], [9.084, 4.483, 5.79], [5.563, 9.079, 11.894], [1.488, 8.949, 7.362], [4.776, 3.866, 9.517], [8.576, 0.774, 6.21], [6.12, 1.372, 5.529], [6.996, 5.216, 7.491], [7.029, 0.372, 6.465], [2.398, 6.464, 10.752], [2.605, 8.134, 6.476], [6.599, 0.377, 8.089], [6.583, 7.89, 6.018], [1.709, 2.064, 21.581], [2.967, 9.07, 23.192], [6.513, 5.554, 26.873], [1.594, 0.306, 25.067], [4.37, 3.8, 22.71], [2.705, 9.053, 25.349], [8.252, 0.316, 21.237], [9.371, 3.805, 24.868], [8.248, 3.765, 21.249], [1.717, 5.562, 21.584], [0.536, 3.822, 21.209], [9.625, 3.812, 22.717], [4.07, 2.056, 26.837], [1.715, 9.056, 21.582], [0.118, 0.303, 26.454], [4.124, 0.307, 24.873], [9.319, 2.056, 26.828], [2.708, 2.056, 25.358], [7.955, 5.554, 25.345], [9.318, 5.559, 26.824], [6.514, 9.049, 26.873], [10.308, 1.517, 15.927], [1.262, 2.054, 26.881], [5.369, 0.3, 26.458], [4.121, 3.803, 24.874], [0.242, 9.055, 22.999], [2.075, 4.609, 16.455], [6.84, 3.802, 25.066], [4.385, 7.295, 22.719], [5.368, 7.301, 26.451], [5.495, 9.054, 22.999], [5.369, 3.802, 26.459], [7.956, 2.053, 25.351], [0.564, 0.3, 21.2], [2.973, 5.542, 23.203], [1.591, 3.804, 25.068], [5.818, 2.766, 14.878], [7.069, 8.232, 15.548], [9.368, 7.303, 24.862], [6.841, 0.302, 25.064], [8.213, 5.549, 23.18], [1.562, 5.682, 19.169], [6.957, 2.044, 21.64], [0.116, 3.804, 26.456], [6.953, 9.056, 21.596], [2.705, 5.556, 25.351], [1.26, 5.556, 26.875], [9.372, 0.308, 24.866], [8.207, 9.061, 23.191], [4.119, 7.301, 24.867], [6.513, 2.05, 26.877], [4.372, 0.309, 22.718], [8.218, 2.046, 23.217], [0.241, 2.058, 22.988], [9.636, 0.302, 22.706], [5.493, 2.051, 23.032], [6.057, 3.584, 18.034], [3.007, 7.295, 21.276], [3.01, 0.339, 21.245], [0.116, 7.303, 26.448], [8.248, 7.318, 21.24], [1.588, 7.304, 25.056], [4.071, 9.052, 26.824], [7.955, 9.053, 25.343], [6.967, 5.555, 21.563], [0.55, 7.325, 21.186], [6.839, 7.303, 25.056], [1.262, 9.051, 26.873], [9.629, 7.312, 22.704], [9.32, 9.054, 26.819], [4.069, 5.556, 26.829], [0.244, 5.569, 22.994], [5.802, 3.77, 21.18], [3.208, 2.991, 11.872], [2.992, 3.808, 21.247], [4.574, 6.681, 17.904], [5.806, 0.31, 21.197], [6.524, 4.488, 18.564], [2.26, 2.835, 12.523], [10.338, 7.775, 14.938], [2.961, 2.061, 23.2], [0.95, 7.832, 15.253], [2.731, 10.029, 18.629], [7.656, 10.452, 15.871], [4.612, 9.892, 15.618], [2.065, 7.878, 15.579], [7.256, 4.512, 15.393], [1.312, 2.684, 13.172], [3.965, 0.18, 15.068], [7.357, 9.342, 15.702], [6.54, 3.64, 15.118], [9.971, 3.585, 18.351], [5.149, 7.642, 18.202], [0.135, 10.129, 17.235], [0.345, 2.938, 18.725], [2.96, 4.89, 15.756], [0.052, 6.959, 17.963], [3.298, 0.964, 14.536], [3.843, 5.168, 15.063], [5.5, 5.542, 22.973], [0.8, 6.335, 18.57], [10.459, 0.565, 16.566], [6.997, 5.409, 19.108], [5.714, 8.611, 18.5], [1.222, 2.248, 19.071], [3.223, 0.399, 18.066], [2.232, 9.122, 19.173], [5.802, 7.309, 21.19]]}, "structure_after_r2SCAN": {"cell_angstrom": [10.5, 10.5, 32.0], "elements": "O O Si O O O O Si Si O O Si O O O Si O O Si Si Si O O Si O O O Si O O Si Si O O O O O Si Si O O O Si Si O O Si O O Si O O O O O O O O O Si O Si Si O O O O Si Si O O Si Hf O O O Hf Hf O O O Hf O Hf O Hf Hf O O Hf Hf O O O O Hf O O O O Hf Hf O Hf Hf O O O O O O O O O Hf Hf Hf Hf O O O O O Hf O O Hf O O O O Hf O O O Hf Hf O O O Hf O O O O O O O O C C O O C C O O O O O C C C O C O C C O O O O C C O O O O O O", "tags": "100010111010110001101101111100110011101101010001000101011110010100001000112212121111212222222122211212122112112211121222122111111112122211221221111111111111111111111111111111111111", "positions_angstrom": [[9.93, 2.292, 10.78], [0.514, 7.755, 7.917], [7.578, 5.099, 5.956], [5.448, 2.96, 7.31], [10.484, 10.031, 10.585], [6.96, 9.418, 5.739], [9.82, 7.625, 11.878], [8.734, 3.206, 11.385], [2.602, 0.568, 9.313], [1.35, 4.02, 5.372], [1.295, 9.351, 12.678], [0.034, 3.964, 6.356], [1.271, 1.46, 9.308], [4.066, 9.19, 12.536], [3.249, 5.728, 5.602], [6.077, 6.374, 8.21], [7.47, 6.648, 5.382], [9.945, 6.147, 9.739], [10.327, 1.0, 9.883], [3.808, 7.034, 6.366], [6.004, 3.391, 10.494], [7.619, 3.496, 10.228], [5.039, 7.69, 5.537], [7.904, 0.445, 12.182], [1.219, 5.853, 11.698], [7.869, 0.285, 10.543], [5.798, 1.754, 10.428], [5.459, 6.077, 11.24], [6.71, 7.757, 7.643], [0.316, 5.029, 7.547], [6.444, 0.398, 9.726], [2.651, 9.34, 11.751], [4.504, 6.445, 7.74], [2.979, 3.756, 7.443], [8.038, 2.088, 12.454], [2.864, 0.161, 10.852], [9.308, 4.704, 11.858], [4.164, 3.02, 8.267], [10.127, 6.067, 11.354], [9.181, 10.11, 12.767], [4.05, 3.232, 5.119], [2.027, 6.036, 9.233], [5.555, 2.891, 5.704], [10.298, 9.206, 11.99], [9.461, 0.794, 8.55], [3.743, 1.508, 8.675], [9.966, 0.881, 7.02], [5.595, 9.608, 10.319], [0.534, 10.145, 6.708], [2.902, 4.169, 5.852], [2.411, 9.718, 8.447], [6.161, 6.261, 9.792], [6.595, 4.036, 5.192], [5.868, 4.54, 11.703], [0.008, 2.388, 6.744], [6.581, 10.099, 12.69], [5.925, 7.462, 12.004], [3.849, 6.002, 11.233], [2.402, 8.075, 10.778], [0.559, 6.25, 8.558], [9.084, 4.483, 5.79], [5.568, 9.073, 11.889], [1.488, 8.949, 7.362], [4.784, 3.862, 9.512], [8.576, 0.774, 6.21], [6.12, 1.372, 5.529], [6.996, 5.216, 7.491], [7.029, 0.372, 6.465], [2.406, 6.464, 10.746], [2.605, 8.134, 6.476], [6.599, 0.377, 8.089], [6.583, 7.89, 6.018], [1.194, 2.485, 21.323], [2.472, 9.505, 22.909], [6.018, 5.985, 26.599], [1.099, 0.737, 24.793], [3.863, 4.235, 22.434], [2.21, 9.484, 25.075], [7.728, 0.754, 20.97], [8.876, 4.235, 24.595], [7.726, 4.199, 20.965], [1.206, 5.984, 21.331], [0.012, 4.241, 20.908], [9.114, 4.235, 22.438], [3.576, 2.487, 26.563], [1.185, 9.485, 21.329], [-0.377, 0.733, 26.18], [3.629, 0.737, 24.599], [8.824, 2.486, 26.554], [2.213, 2.486, 25.084], [7.46, 5.984, 25.071], [8.823, 5.989, 26.55], [6.019, 9.48, 26.6], [9.86, 2.196, 15.497], [0.767, 2.485, 26.607], [4.874, 0.731, 26.184], [3.626, 4.234, 24.6], [-0.257, 9.478, 22.733], [1.576, 5.046, 16.104], [6.345, 4.232, 24.792], [3.871, 7.736, 22.441], [4.873, 7.732, 26.178], [5.0, 9.486, 22.707], [4.874, 4.233, 26.185], [7.462, 2.484, 25.077], [0.034, 0.732, 20.926], [2.478, 5.974, 22.919], [1.096, 4.235, 24.794], [5.615, 2.596, 14.438], [7.088, 8.202, 15.648], [8.873, 7.733, 24.588], [6.346, 0.733, 24.79], [7.718, 5.975, 22.898], [1.083, 6.133, 18.888], [6.435, 2.477, 21.369], [-0.379, 4.234, 26.183], [6.448, 9.502, 21.316], [2.21, 5.986, 25.077], [0.765, 5.987, 26.601], [8.877, 0.738, 24.592], [7.72, 9.494, 22.902], [3.624, 7.732, 24.593], [6.018, 2.481, 26.604], [3.86, 0.739, 22.438], [7.722, 2.481, 22.929], [-0.255, 2.491, 22.722], [9.12, 0.734, 22.436], [4.996, 2.492, 22.754], [6.073, 3.83, 17.801], [2.475, 7.734, 21.001], [2.491, 0.751, 20.945], [-0.379, 7.734, 26.175], [7.721, 7.738, 20.974], [1.092, 7.735, 24.783], [3.576, 9.482, 26.55], [7.46, 9.483, 25.069], [6.447, 5.99, 21.311], [0.018, 7.747, 20.894], [6.344, 7.734, 24.782], [0.768, 9.481, 26.6], [9.113, 7.738, 22.431], [8.825, 9.485, 26.545], [3.574, 5.987, 26.555], [-0.255, 5.992, 22.717], [5.276, 4.216, 20.892], [2.994, 3.012, 11.797], [2.47, 4.236, 20.979], [4.56, 7.76, 17.878], [5.274, 0.757, 20.918], [6.329, 4.819, 18.34], [2.171, 3.084, 12.626], [10.259, 8.108, 14.904], [2.469, 2.478, 22.911], [0.843, 8.163, 15.312], [2.286, 10.404, 18.43], [7.884, 10.378, 15.694], [4.742, 10.164, 15.584], [1.932, 8.199, 15.718], [7.082, 4.358, 14.733], [1.342, 3.142, 13.446], [3.874, 0.251, 15.095], [7.488, 9.289, 15.672], [6.352, 3.477, 14.589], [9.491, 4.071, 18.134], [5.3, 8.532, 18.323], [0.311, 10.742, 16.3], [-0.136, 3.402, 18.484], [2.534, 5.105, 15.462], [-0.496, 7.475, 17.844], [2.997, 0.838, 14.615], [3.494, 5.166, 14.816], [5.0, 5.98, 22.709], [0.277, 6.828, 18.401], [10.332, 1.217, 15.892], [6.601, 5.84, 18.843], [6.056, 9.345, 18.7], [0.747, 2.678, 18.749], [2.977, 0.671, 17.912], [1.572, 9.585, 18.873], [5.267, 7.732, 20.892]]}, "run_times": ["melt and quench of 2 cells with the learned potential PET-MAD, 64 runs (180 atoms): 2,877 to 6,051 s each on 4 vCPUs (AMD EPYC, Intel Xeon).", "r²SCAN relaxation, 117 runs (180 atoms): 285 to 1,718 s each on 16 vCPUs (AMD EPYC, Intel Xeon).", "HSE06 single point, 3 runs (180 atoms): 545 to 676 s each on 16 vCPUs (AMD EPYC).", "r²SCAN relaxation, 4 runs (180 atoms): 902 to 1,943 s each on 16 vCPUs (AMD EPYC, Intel Xeon)."]}